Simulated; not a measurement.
{"formula": "CoPa2S6", "space_group": "P2_1/c", "property": "electric field gradients and quadrupole couplings", "method": {"name": "r²SCAN", "program": "dft", "known_error": "In our tests on 74 crystals, none a known magnet or with a U, 83 quadrupole couplings lay typically 10% from the measured ones, but small ones can be far off, and in four salts with nearly degenerate d orbitals Fe's Mössbauer splittings were mostly 1.6 to 3 times too large."}, "notes": ["The gradients are for atoms at rest. Vzz is the tensor's principal value of largest size. A coupling is the size of eQVzz/h, for the isotope's tabulated quadrupole moment Q (Stone, IAEA, INDC(NDS)-0833, 2021). A site's number counts its element's sites in the structure's order.", "Spin–orbit coupling is left out, which can move the gradients at and beside Pa. In our tests it moved some heavy elements' by next to nothing, and Bi's in Bi₂Se₃ by over half.", "The gradients are those of the magnetic state, whose order, uneven filling of the orbitals or slight distortion can give a site a gradient or an asymmetry that the structure's symmetry forbids. Where it makes a site's atoms differ, the largest is given. An NQR line leaves out the hyperfine field of that order, which would split it.", "The remaining notes are on the crystal's structure and ground state.", "Few compounds of Pa have been made, so a missing competing phase is likelier than usual.", "r²SCAN can choose the wrong magnetic order, or give one to a crystal that really has none."], "caution": "The crystal's structure or ground state is in some doubt; see the notes after the results.", "values": {"sites": {"Co": {"Vzz_1e21_V_per_m2": 2.63, "asymmetry": 0.15, "Vzz_axis": "at 73° to its shortest bond (to S)", "isotope": "59Co", "quadrupole_coupling_size_MHz": 26.8, "highest_NQR_line_MHz": 5.72}, "Pa": {"Vzz_1e21_V_per_m2": null}, "S1": {"Vzz_1e21_V_per_m2": -3.73, "asymmetry": 0.79, "isotope": "33S", "quadrupole_coupling_size_MHz": 6.26, "highest_NQR_line_MHz": 3.44}, "S2": {"Vzz_1e21_V_per_m2": 5.36, "asymmetry": 0.46, "isotope": "33S", "quadrupole_coupling_size_MHz": 8.99, "highest_NQR_line_MHz": 4.65}, "S3": {"Vzz_1e21_V_per_m2": 5.68, "asymmetry": 0.42, "isotope": "33S", "quadrupole_coupling_size_MHz": 9.53, "highest_NQR_line_MHz": 4.9}}}, "structure": {"cell": {"a": 5.93, "b": 7.01, "c": 10.291, "beta": 124.49}, "sites": [["Co", "2a", 0, 0, 0], ["Pa", "4e", 0.191, 0.1288, 0.7456], ["S", "4e", 0.0961, 0.18, 0.4403], ["S", "4e", 0.2768, 0.6625, 0.4475], ["S", "4e", 0.3803, 0.029, 0.2485]], "relaxed_in": "r²SCAN", "starting_structure": "a calculated one from the Alexandria database"}, "ground_state": {"method": "r²SCAN", "program": "dft", "energy_above_hull_meV_per_atom": 0, "magnetic_order": "ferromagnetic"}, "notes_on_the_results": {"notes": ["In 10²¹ V/m², Vzz comes out as −22.8 (asymmetry 0.69) at Pa. That isn't given as a value, since the f shell may be partly filled, and this calculation can't be relied on for which of its orbitals are filled.", "By Löwdin's projections, Co's d orbitals hold 7.76 electrons, and dxy + dx²−y² − (dxz + dyz)/2 − dz² is +0.10, with z along the axis of Vzz. These counts move charge from anions to cations, so they compare only between sites with like neighbours, and to about 0.03 electron. A positive imbalance makes Vzz more positive, but uneven p orbitals, which aren't counted, often outweigh it.", "The remaining notes are on the crystal's structure and ground state.", "Without a U, the gap in r²SCAN of a compound with moments on an open d shell can be several times too narrow."]}, "run_times": {"this_property": ["r²SCAN single point with electric field gradients (18 atoms, 128 k-points, spin-polarised): 2.3 min on 16 vCPUs (Intel Xeon).", "r²SCAN single point (18 atoms, 128 k-points, spin-polarised): 97 s on 16 vCPUs (Intel Xeon).", "Together these used 63 vCPU-minutes."]}}